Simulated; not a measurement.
{"guest": "S", "face": "Ru(0001)", "about": "S in place of Ru, from the face inwards. That bears on whether it gathers at the face of a growing film of Ru, or is buried in it. The face was cut from the crystal with a = 2.71, c = 4.28 Å.", "method": "Plane-wave PAW DFT in VASP 6.6.1, with its usual datasets at 450 eV. rev-vdW-DF2 made the structures, from the proposals of the learned potential PET-MAD. RPBE, BEEF-vdW and r²SCAN+rVV10 are single points on those, with all lengths scaled to each one's own lattice. The face is an ideal one, in a small cell with no other defect, and energies are electronic unless they say otherwise. The slab is Ru54, 10.6 Å thick with its lowest 18 atoms held, in a cell of 0.57 nm² by 24.2 Å. Its k-mesh is 3×3 for structures and 4×4 shifted for energies, which are extrapolated from a Gaussian smearing of 0.2 eV, and have a dipole correction. The slab's runs have no spin, and each state was tested for a magnet from one start in rev-vdW-DF2. Against rev-vdW-DF2's, lengths are +0.9% in RPBE, +0.8% in BEEF-vdW, -0.3% in r²SCAN+rVV10. The guest is counted from H2S less H2, in the gas, and the atom that it replaces from solid Ru.", "search": "One Ru atom was replaced in each of 3 of its planes. At each site, PET-MAD relaxed 32 starts up to 1.5 Å off the site, and DFT the lowest one or two that stayed within 2.4 Å of it and left the other atoms on theirs. Any structure in which whole planes of the film had slid was set aside, even if lower, since these values are for the unfaulted film. The guest may be lower between the atoms, on top of the face, or where a neighbour has filled the site, none of which is sought here, and nor is any barrier.", "known_errors": ["Our check against measurements, mostly quoted ones, had only lone atoms in pure metals, with no halogen and only two on a lattice site. It added the interstitials' zero-point energies. For the deepest H's energy against the enthalpy of solution in the bulk, in 14 cases (H), rev-vdW-DF2 was off by a mean 0.11 eV (24% of their mean size), and by 21% in the changes between them, which met our mark. The first figure is 42% in RPBE, 52% in BEEF-vdW and 23% in r²SCAN+rVV10. For the face's state against the deepest, beside the enthalpy of segregation, in 15 cases (C, S, Si and H), rev-vdW-DF2 was off by a mean 0.29 eV (23% of their mean size), and by 56% in the changes between them, which missed our mark. The first figure is 25% in RPBE, 25% in BEEF-vdW and 30% in r²SCAN+rVV10. Those on a lattice site were off by 0.70 eV (50%) and 0.75 eV (79%), against measurements that we had marked beforehand as weak.", "In random samples, the differences between a case's states and tops moved by a mean 0.01 eV (1% of their mean size) and at most 0.10 eV, in 174 cases, with two more k-points each way in rev-vdW-DF2. Lone atoms' formation energies then moved by a mean 0.01 eV (1% of their mean size) and at most 0.14 eV, in 171 cases. The Bader charges' grid wasn't tested.", "Our DFT code, a second code with its own datasets, differed on the energies between states and tops by a mean 0.02 eV (1% of their mean size) and at most 0.14 eV, in 122 cases, and in r²SCAN+rVV10 by a mean 0.02 eV (1% of their mean size) and at most 0.15 eV, in 122 cases. It didn't repeat the formation energies.", "On lattice sites, a larger slab moved those differences in rev-vdW-DF2 by a mean 0.11 eV (13% of their mean size) and at most 0.53 eV, in 18 cases, and the formation energies by a mean 0.09 eV (5% of their mean size) and at most 0.59 eV, in 20 cases.", "Between the atoms, a larger slab moved those differences in rev-vdW-DF2 by a mean 0.08 eV (4% of their mean size) and at most 0.37 eV, in 9 cases, and the formation energies by a mean 0.05 eV (4% of their mean size) and at most 0.20 eV, in 9 cases.", "With three times the starts, on the same potential, 1 of 119 states and 1 of 15 tops were new or over 0.05 eV lower."], "sites": [{"site_under_the_outermost_atoms_Å": 0.0, "the_guest_lies": "in the site", "formation_energy_eV": {"rev-vdW-DF2": -0.71, "RPBE": -0.12, "BEEF-vdW": -0.5, "r²SCAN+rVV10": -0.68, "range": "0.59 eV, 117% of their mean size", "signs": "agree"}, "energy_over_that_at_4.2_Å_eV": {"rev-vdW-DF2": -2.51, "RPBE": -2.46, "BEEF-vdW": -2.47, "r²SCAN+rVV10": -2.71, "range": "0.25 eV, 10% of their mean size", "signs": "agree"}, "in_rev-vdW-DF2": {"move_off_the_site_Å": 0.6, "height_over_the_clean_face's_outermost_atoms_Å": 0.24, "nearest_neighbours_Å": {"Ru": [2.39, 2.4, 2.45, 2.83, 2.86]}, "bader_charge_e": -0.54, "largest_move_of_a_film_atom_Å": 0.15, "it_and_its_neighbours_Å": "S 0.00 0.00 0.24; Ru 0.92 2.20 0.03; Ru 2.37 -0.33 0.02; Ru 0.84 0.47 -2.01; Ru -1.85 2.13 0.00; Ru 0.93 -2.69 0.00"}}, {"site_under_the_outermost_atoms_Å": 2.1, "the_guest_lies": "in the site", "formation_energy_eV": {"rev-vdW-DF2": 1.77, "RPBE": 2.28, "BEEF-vdW": 1.91, "r²SCAN+rVV10": 2.0, "range": "0.51 eV, 26% of their mean size", "signs": "agree"}, "energy_over_that_at_4.2_Å_eV": {"rev-vdW-DF2": -0.02, "RPBE": -0.06, "BEEF-vdW": -0.05, "r²SCAN+rVV10": -0.03, "range": "0.04 eV, of values near zero", "signs": "too near zero to tell"}, "in_rev-vdW-DF2": {"move_off_the_site_Å": 0.52, "height_over_the_clean_face's_outermost_atoms_Å": -1.53, "nearest_neighbours_Å": {"Ru": [2.27, 2.28, 2.28]}, "bader_charge_e": -0.34, "largest_move_of_a_film_atom_Å": 0.09, "it_and_its_neighbours_Å": "S 0.00 0.00 -1.53; Ru -1.41 -0.81 0.06; Ru 1.41 -0.81 0.05; Ru 0.00 1.63 0.05"}}, {"site_under_the_outermost_atoms_Å": 4.2, "the_guest_lies": "in the site", "formation_energy_eV": {"rev-vdW-DF2": 1.79, "RPBE": 2.34, "BEEF-vdW": 1.97, "r²SCAN+rVV10": 2.03, "range": "0.55 eV, 27% of their mean size", "signs": "agree"}, "in_rev-vdW-DF2": {"move_off_the_site_Å": 0.44, "height_over_the_clean_face's_outermost_atoms_Å": -4.63, "nearest_neighbours_Å": {"Ru": [2.35, 2.36, 2.39, 2.74, 2.75, 2.79, 2.82, 2.85, 2.86]}, "bader_charge_e": -0.46, "largest_move_of_a_film_atom_Å": 0.07, "it_and_its_neighbours_Å": "S 0.00 0.00 -4.63; Ru 1.38 0.75 -6.37; Ru -1.40 0.75 -6.36; Ru -0.01 -1.65 -6.35; Ru 1.36 2.33 -4.17; Ru -1.39 2.33 -4.17; Ru 2.75 -0.07 -4.17; Ru -2.78 -0.07 -4.17; Ru 1.37 -2.45 -4.16; Ru -1.40 -2.45 -4.16"}}], "run_times": ["rev-vdW-DF2 single points on a crystal at several volumes in VASP (2 atoms): 370 s on 16 vCPUs (AMD EPYC).", "RPBE single points on a crystal at several volumes in VASP (2 atoms): 45 s on 16 vCPUs (AMD EPYC).", "BEEF-vdW single points on a crystal at several volumes in VASP (2 atoms): 384 s on 16 vCPUs (AMD EPYC).", "r²SCAN+rVV10 single points on a crystal at several volumes in VASP (2 atoms): 132 s on 16 vCPUs (AMD EPYC).", "a search with the learned potential PET-MAD, 4 runs (54 atoms): 41 to 76 s each on 16 vCPUs (AMD EPYC, Intel Xeon).", "rev-vdW-DF2 relaxation of a slab in VASP, with the learned potential PET-MAD choosing the steps, 8 runs (54 atoms): 858 to 1,698 s each on 16 vCPUs (AMD EPYC, Intel Xeon).", "rev-vdW-DF2 single point on a slab in VASP, with Bader's charges by critic2, 6 runs (54 atoms): 577 to 941 s each on 16 vCPUs (AMD EPYC, Intel Xeon).", "RPBE, BEEF-vdW and r²SCAN+rVV10 single points on a slab in VASP, 4 runs (54 atoms): 3,623 to 6,757 s each on 16 vCPUs (AMD EPYC, Intel Xeon).", "rev-vdW-DF2 test for spin in VASP, 4 runs (54 atoms): 1,519 to 2,623 s each on 16 vCPUs (AMD EPYC).", "rev-vdW-DF2 relaxation of a molecule, and its single points in four functionals, in VASP, 2 runs (2 to 3 atoms): 132 to 206 s each on 16 vCPUs (AMD EPYC)."]}